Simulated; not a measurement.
{"formula": "Ca2ZrIr4Ge3", "space_group": "P-4m2", "property": "optical response and colour of a metal", "method": {"name": "r²SCAN", "program": "dft", "known_error": "In our tests on 21 metals, its reflectance near 633 nm missed the measured one by 4 percentage points in the median, but by 19 to 28 in copper, TiN and AuAl₂, and in an earlier test by 38 in VN."}, "notes": ["The spectrum is that of independent particles, without local fields or spin–orbit coupling. The free electrons' damping isn't calculated, but taken as 0.1 eV. The transitions between bands are smeared by 0.1 eV, and their lifetimes, which would smooth peaks and dips, are left out.", "A reflectance is a flat surface's at normal incidence, and the colour is that of its mirror reflection in daylight. They and ε are means over polarisations. The film is free-standing and has that mean ε, and the sunlight is AM1.5G. The sphere is far smaller than the wavelength, and a value for a range is a mean over photon energy. The dip is the lowest clear local minimum from 390 to 750 nm, and its place is only rough.", "The lowest plasmon is taken as the first energy at which ε₁ rises through zero with an ε₂ under 2, or under 5 if that zero is sharp. The strongest peak of energy loss can lie far higher. Over 8 eV ε₁ often grazes zero, so the plasmon can be many eV wide, and another zero could have counted. Its energy hasn't been tested against measurement."], "values": {"unscreened_plasma_energy_of_free_electrons_eV": 3.0, "least_unscreened_plasma_energy_over_polarisations_eV": 2.08, "polarisation_of_plasmon_and_onset": "across c", "lowest_plasmon_eV": 15.76, "interband_onset_eV": null, "reflectance_percent": {"450 nm": 47, "550 nm": 44, "633 nm": 48, "650 nm": 49}, "permittivity_at_633_nm": {"ε1": 3.2, "ε2": 16}, "dip_in_reflectance": {"wavelength_nm": 510, "reflectance_percent": 39}, "interband_ε2": {"0.5 eV": 38, "0.75 eV": 26, "1 eV": 18, "1.25 eV": 19, "1.5 eV": 21, "2 eV": 16, "3 eV": 15, "5 eV": 8.2}, "colour_CIELAB": {"L*": 72, "a*": 7, "b*": -1, "C*": 7}, "sunlight_absorbed_by_an_opaque_piece_percent": 51, "daylight_through_a_10_nm_film_percent": 32, "width_of_hyperbolic_range_eV": 0.0, "absorption_of_a_small_sphere_in_water_um2_per_um3": {"400 to 700 nm": 13, "700 to 1350 nm": 5.4}, "mean_interband_ε2_from_800_to_2500_nm": 22}, "structure": {"cell": {"a": 4.155, "c": 10.865}, "sites": [["Ca", "2g", 0, 0.5, 0.2692], ["Zr", "1a", 0, 0, 0], ["Ir", "1c", 0.5, 0.5, 0.5], ["Ir", "1d", 0, 0, 0.5], ["Ir", "2g", 0, 0.5, 0.8534], ["Ge", "1b", 0.5, 0.5, 0], ["Ge", "2g", 0, 0.5, 0.6238]], "relaxed_in": "r²SCAN", "starting_structure": "a calculated one from the Alexandria database"}, "ground_state": {"method": "r²SCAN", "program": "dft", "energy_above_hull_meV_per_atom": 25, "magnetic_order": "none"}, "notes_on_the_results": {"notes": ["The free electrons' plasma energy is 3.00 eV (3.4 across c and 2.1 along c). The plasmon is given for light polarised across c, where the crystal conducts best. That polarisation's ε₁ first rises through zero at 0.96 eV, but with an ε₂ of 13 that is too damped to count as a plasmon. The lowest zero that is sharp, or has little loss, is the plasmon at 15.76 eV.", "Up to 8 eV, the mean ε₂ of the transitions between bands has a local peak of 15 at 2.8 eV. For light polarised across c, the ε₂ of the transitions between bands is already over 1 at 0.3 eV, the lowest energy that is looked at, so no onset is given. A clear window, in which it stays under 1 just above the plasmon, is looked for only where the plasmon lies under 5 eV.", "At 633 nm, by axis, ε is 6.9 + 15i across c and −4.1 + 18i along c. Depending on the polarisation, it reflects 44% across c and 57% along c, a contrast of 13 points.", "Between 0.5 and 5 eV, a small sphere of it in water absorbs with its most prominent peak at 2.32 eV, where its cross-section for each volume is 15 μm² per μm³ and ε is 0.04 + 12i for the polarisation that absorbs most. By 5 eV that cross-section has risen further, to 55. The sphere's plasmon needs ε₁ near −3.5 and a small ε₂.", "From 4.36 eV to 5.53 eV, ε₁ is negative for one polarisation and positive for another, and that is the widest of several such stretches. But to count as hyperbolic it has to be larger in size than ε₂ in both, and no such range is 0.05 eV wide. Within that stretch it comes nearest at 5.36 eV, where ε is 0.82 + 7.9i across c and −0.57 + 6.9i along c."]}, "run_times": {"this_property": ["r²SCAN single point with independent-particle optics (10 atoms, 324 k-points, 162-point k-mesh for the optics, 164 bands, k·p interpolation between the k-points): 1.9 min on 4 vCPUs (AMD EPYC)."]}}